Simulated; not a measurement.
{"formula": "Ni9InAl2", "space_group": "P4/mmm", "property": "optical response and colour of a metal", "method": {"name": "r²SCAN", "program": "dft", "known_error": "In our tests on 21 metals, its reflectance near 633 nm missed the measured one by 4 percentage points in the median, but by 19 to 28 in copper, TiN and AuAl₂, and in an earlier test by 38 in VN."}, "notes": ["The spectrum is that of independent particles, without local fields or spin–orbit coupling. The free electrons' damping isn't calculated, but taken as 0.1 eV. The transitions between bands are smeared by 0.1 eV, and their lifetimes, which would smooth peaks and dips, are left out.", "A reflectance is a flat surface's at normal incidence, and the colour is that of its mirror reflection in daylight. They and ε are means over polarisations. The film is free-standing and has that mean ε, and the sunlight is AM1.5G. The sphere is far smaller than the wavelength, and a value for a range is a mean over photon energy.", "These are the figures of the magnetic order that is given, and can change much with that order. The plasma energy and colour can be far off if the moments are false.", "The lowest plasmon is taken as the first energy at which ε₁ rises through zero with an ε₂ under 2, or under 5 if that zero is sharp. The strongest peak of energy loss can lie far higher. Over 8 eV ε₁ often grazes zero, so the plasmon can be many eV wide, and another zero could have counted. Its energy hasn't been tested against measurement."], "caution": "The crystal's structure or ground state is in some doubt; see the notes after the results.", "values": {"unscreened_plasma_energy_of_free_electrons_eV": 4.1, "least_unscreened_plasma_energy_over_polarisations_eV": 3.8, "polarisation_of_plasmon_and_onset": "across c", "lowest_plasmon_eV": 18.11, "interband_onset_eV": null, "reflectance_percent": {"450 nm": 58, "550 nm": 67, "633 nm": 68, "650 nm": 68}, "permittivity_at_633_nm": {"ε1": -13, "ε2": 23}, "interband_ε2": {"0.5 eV": 35, "0.75 eV": 56, "1 eV": 59, "1.25 eV": 51, "1.5 eV": 40, "2 eV": 22, "3 eV": 8.9, "5 eV": 7.7}, "plasmonic_quality_−ε1/ε2_at_633_nm": 0.54, "colour_CIELAB": {"L*": 85, "a*": -3, "b*": 7, "C*": 7}, "sunlight_absorbed_by_an_opaque_piece_percent": 34, "daylight_through_a_10_nm_film_percent": 22, "width_of_hyperbolic_range_eV": 0.0, "absorption_of_a_small_sphere_in_water_um2_per_um3": {"400 to 700 nm": 18, "700 to 1350 nm": 3.2}, "mean_interband_ε2_from_800_to_2500_nm": 50}, "structure": {"cell": {"a": 3.591, "c": 10.722}, "sites": [["Ni", "1a", 0, 0, 0], ["Ni", "2e", 0, 0.5, 0.5], ["Ni", "2g", 0, 0, 0.3391], ["Ni", "4i", 0, 0.5, 0.1799], ["In", "1c", 0.5, 0.5, 0], ["Al", "2h", 0.5, 0.5, 0.3391]], "relaxed_in": "r²SCAN", "starting_structure": "a calculated one from the Alexandria database"}, "ground_state": {"method": "r²SCAN", "program": "dft", "energy_above_hull_meV_per_atom": 30, "magnetic_order": "ferromagnetic"}, "notes_on_the_results": {"notes": ["The free electrons' plasma energy is 4.10 eV (4.2 across c and 3.8 along c). The plasmon is given for light polarised across c, where the crystal conducts best. That polarisation's ε₁ first rises through zero at 0.55 eV, but with an ε₂ of 45 that is too damped to count as a plasmon. The lowest zero that is sharp, or has little loss, is the plasmon at 18.11 eV.", "Up to 8 eV, the mean ε₂ of the transitions between bands has local peaks of 63 at 0.9 eV and 9.1 at 4.4 eV. For light polarised across c, the ε₂ of the transitions between bands is already over 1 at 0.3 eV, the lowest energy that is looked at, so no onset is given. A clear window, in which it stays under 1 just above the plasmon, is looked for only where the plasmon lies under 5 eV.", "Between 0.5 and 5 eV, a small sphere of it in water absorbs with its most prominent peak at 3.59 eV, where its cross-section for each volume is 54 μm² per μm³ and ε is −1.6 + 6.4i. The sphere's plasmon needs ε₁ near −3.5 and a small ε₂.", "From 0.97 eV to 1.18 eV, ε₁ is negative for one polarisation and positive for another, and that is the widest of several such stretches. But to count as hyperbolic it has to be larger in size than ε₂ in both, and no such range is 0.05 eV wide. Within that stretch it comes nearest at 1.04 eV, where ε is −4.3 + 59i across c and 3.8 + 56i along c.", "The remaining notes are on the crystal's structure and ground state.", "DFT often gives a metal weak moments that the real one lacks, so this one's may not be real."]}, "run_times": {"this_property": ["r²SCAN single point with independent-particle optics (12 atoms, 600 k-points, 91 empty bands, k·p interpolation between the k-points, spin-polarised): 38 min on 16 vCPUs (AMD EPYC)."]}}